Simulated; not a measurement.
{"material": "amorphous Ge₂₅As₁₄Te₃₃Se₂₈", "nominal_atomic_percent": {"As": 14.0, "Ge": 25.0, "Se": 28.0, "Te": 33.0}, "how_its_cells_were_made": "A learned potential (a NEP) cooled 6 melts of about 100 atoms (starting temperature 1200 K) at 0.7 K/ps, under 0.3 GPa, and another, PET-MAD, annealed them. VASP, in r²SCAN+rVV10 without spin, then relaxed each glass's atoms and volume at 0 K. The melts were cooled under a load, which was chosen to bring six trial glasses near their measured densities. So fast a quench leaves more disorder than a real glass has, and the composition may really crystallise or unmix.", "cell": "Number 2 of 6. One cell's values scatter about the glass's.", "atoms_in_the_cell": {"As": 14, "Ge": 25, "Se": 28, "Te": 33}, "structure": {"method": "A learned potential's quench, last relaxed in r²SCAN+rVV10 by our DFT code.", "cubic_cell_side_angstrom": 14.658, "positions_angstrom": {"As": [[3.91, 9.59, 2.02], [6.35, 4.72, 12.5], [8.35, 14.07, 11.97], [8.32, 11.84, 13.24], [14.19, 4.99, 4.8], [2.45, 11.6, 1.65], [2.6, 6.62, 4.44], [2.49, 1.81, 4.38], [5.63, 6.57, 1.73], [7.44, 5.3, 2.88], [10.68, 11.07, 1.86], [9.37, 8.6, 4.41], [11.25, 12.29, 8.24], [0.41, 9.95, 1.59]], "Ge": [[11.79, 9.0, 7.07], [3.47, 8.23, 9.71], [9.25, 13.77, 8.15], [5.76, 1.71, 5.23], [9.43, 2.36, 6.21], [5.72, 4.62, 0.2], [12.22, 1.08, 13.23], [4.44, 0.73, 11.42], [0.89, 3.42, 3.47], [1.46, 9.88, 12.96], [3.89, 9.38, 5.94], [4.45, 4.68, 10.95], [9.41, 6.83, 2.64], [9.42, 2.68, 12.48], [4.27, 13.03, 4.64], [0.66, 6.04, 11.3], [9.77, 13.82, 4.44], [6.91, 8.04, 0.22], [1.14, 1.35, 6.41], [13.83, 9.52, 10.15], [12.95, 4.71, 12.76], [1.71, 0.89, 10.01], [9.35, 6.41, 11.76], [9.99, 5.89, 7.67], [13.58, 13.04, 11.06]], "Se": [[4.09, 3.41, 5.17], [9.24, 8.07, 0.59], [0.68, 11.45, 10.73], [4.68, 7.16, 5.55], [3.7, 10.08, 8.21], [3.38, 13.82, 9.92], [2.67, 5.41, 12.39], [13.56, 2.05, 5.84], [11.38, 12.18, 10.68], [1.02, 7.69, 9.57], [7.19, 3.04, 6.56], [9.92, 10.35, 7.73], [12.05, 6.94, 8.23], [11.4, 1.9, 11.19], [1.87, 2.61, 8.31], [14.0, 6.83, 13.13], [13.94, 10.39, 14.28], [7.91, 3.94, 0.92], [1.23, 5.83, 6.27], [10.6, 4.94, 13.32], [9.92, 1.55, 4.03], [13.82, 4.31, 10.58], [8.11, 13.45, 6.09], [10.31, 1.25, 8.1], [4.66, 14.59, 6.41], [11.71, 8.4, 4.77], [10.8, 4.3, 6.11], [13.75, 13.88, 13.26]], "Te": [[12.64, 12.82, 2.24], [12.13, 12.89, 4.93], [11.46, 5.18, 2.33], [8.37, 10.18, 11.13], [8.63, 12.65, 2.41], [10.62, 8.63, 11.31], [13.96, 10.24, 7.56], [6.77, 7.32, 12.2], [13.54, 1.74, 3.27], [2.25, 1.68, 12.43], [2.63, 12.16, 13.83], [0.91, 13.48, 7.11], [13.81, 2.84, 14.35], [4.61, 13.96, 2.24], [4.56, 6.07, 8.77], [3.97, 2.8, 0.82], [7.15, 13.46, 9.68], [4.28, 9.28, 11.92], [5.75, 10.35, 0.23], [8.8, 4.81, 9.7], [13.9, 0.38, 9.44], [10.8, 11.48, 13.93], [1.81, 4.52, 1.28], [6.12, 14.65, 13.29], [1.7, 12.56, 4.6], [1.7, 9.16, 4.56], [10.02, 0.99, 14.58], [8.25, 7.46, 6.53], [6.79, 0.88, 2.99], [13.88, 6.5, 2.52], [5.73, 10.88, 4.88], [5.39, 2.49, 9.79], [2.19, 8.21, 0.54]]}}, "density": {"method": "The volume that VASP's r²SCAN+rVV10 gave after the learned potential's quench.", "known_error": "It was about 4% under the measured density in 32 chalcogenide glasses and films.", "g_per_cm3": 4.9}, "thermal_conductivity": {"method": "Calculated by the harmonic theory of Allen and Feldman, in r²SCAN+rVV10 without spin, by our plane-wave PAW DFT code. That relaxed the cell's atoms again at its volume, to 0.003 eV/Å, and found its force constants by perturbation theory, at 300 eV and Γ. They were interpolated to 4×4×4 wavevectors, with the long-ranged forces of the Born charges. A mode's diffusivity sums its couplings to the others by the heat flux, and we gave that sum's delta function a Gaussian's standard deviation of 0.35 meV, which is four spacings of the lower half of the modes. The modes have Bose–Einstein statistics, and the structure is frozen at every temperature. Anharmonicity, the long free paths of sound waves, any electrons' heat and a film's interfaces are left out.", "known_error": "It usually reads low, and it failed its check on changes. For about 35 chalcogenide glasses and films at room temperature, it gave a median of about 0.75 of the measured value, and 0.6 to 1.15 for eight in ten. Most bulk selenides read about 0.7, as did Ge₂Sb₂Te₅, the best-measured film, while one laboratory's films and two Te-rich glasses mostly read high. It followed the changes among bulk Ge–Ga–Se glasses, but among like tellurides it did worse than assuming none. Other temperatures are unchecked, and many such glasses soften or crystallise below 600 K.", "at_300_k_w_per_m_k": 0.136, "along_x_y_and_z_at_300_k_w_per_m_k": [0.136, 0.147, 0.124], "by_temperature_w_per_m_k": {"100 K": 0.126, "150 K": 0.131, "200 K": 0.134, "250 K": 0.135, "300 K": 0.136, "400 K": 0.136, "500 K": 0.137, "600 K": 0.137}}, "dielectric_response": {"method": "Perturbation theory in r²SCAN+rVV10 by our DFT code, on one shifted k-point, with the ions' part from the harmonic modes at Γ. One soft mode can dominate that part in a cell.", "known_error": "These weren't checked against measurements, and defect levels in a quenched cell's gap can inflate them. In 99 chalcogenide cells the electronic constant was a median 6% above that of a method in VASP, and the static one 9%. In this cell, the program warned that the k-points may be too few for this response.", "electronic_dielectric_constant": 10.5, "static_dielectric_constant": 15.8, "mean_born_charges_e": {"As": 0.61, "Ge": 2.25, "Se": -1.56, "Te": -0.64}}, "run_times": ["r²SCAN+rVV10 relaxation, perturbation theory with a field and Allen–Feldman sums in our DFT code (100 atoms): 1,139 s on 16 vCPUs (AMD EPYC)."]}